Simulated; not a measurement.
{"material": "amorphous Sn₀.₇Hf₀.₃O₂ on GaN", "family": "amorphous insulators on GaN and silicon carbide", "design": {"channel": "GaN", "host": "Sn", "guest": "Hf", "share": 0.3, "nitrogen": 0}, "what": "one cell of amorphous Sn₀.₇Hf₀.₃O₂", "formula": "Hf11Sn25O72", "method": "Quenched from the melt with the learned potential PET-MAD, which also gave the vibrations, and relaxed with its cell in r²SCAN (our DFT code). The gap with vibrations is from one snapshot, so its difference from the gap at rest is noisy. A gap is at Γ. It passes over one filled level for every 20 anions, and up to as many empty ones that are spread over fewer than ten atoms. The optical permittivity is from r²SCAN in VASP.", "check_against_measurements": {"summary": "Barriers for holes were compared with 18 photoemission values from three groups, mostly of simple oxides on GaN. A change of insulator within one group's values was 0.63 eV off, against 1.03 eV for predicting no change, but among the metal oxides alone it was hardly better than predicting no change. Barriers for electrons failed the same check (1.6 eV off, no better than no change), and oxynitrides, the interface's own dipole and the other properties are unchecked.", "properties": {"barrier for holes": {"bar": "missed, with an error in a change of 0.63 eV, where 0.5 was allowed and predicting no change gives 1.03", "least_change_taken_as_resolved": "0.65 eV"}}, "failed": {"barrier for electrons": "an error in a change of 1.63 eV, against a bar of 0.50 and 1.60 for predicting no change"}}, "known_limit": "Against 12 measured cases on GaN and SiC, ten of this method's conduction edges were within about 0.8 eV, as often high as low. MgO's was about 3 eV too low, and that of an oxide of Al and Ti 1.5 eV too high. So a change in the barrier for electrons between insulators was no better than predicting none.", "caveats": ["By our own rule, a cell is partly crystallised if its cations' strongest Bragg peak is over half a perfect crystal's. Glassy ones have 0.15 to 0.4 of it, and some lie between.", "The hybrid's gaps of these glasses can miss those of real films by about 2 eV either way. Silica's is 9.9 eV against a measured 8.9 (Afanas'ev and Stesmans, 2000), and MgO's barriers on GaN are 2.3 eV for holes and 0.1 for electrons, against a measured 1.2 and 2.8 (Supardan and colleagues, 2019)."], "quench_ps": 14.1, "partly_crystallised": false, "density_g_cm3": 6.809, "optical_permittivity_zz": 3.908, "gap_ev": {"r2scan": 2.354, "hse06": 3.374, "dielectric_dependent_pbe0": 4.168, "dielectric_dependent_pbe0_with_vibrations": 3.921}, "cations": {"Hf": {"anions_around": 6.455, "median_bond_angstrom": 2.117}, "Sn": {"anions_around": 5.56, "median_bond_angstrom": 2.055}}, "largest_force_left_ev_angstrom": 0.021, "structure_from_learned_potential": {"lattice_angstrom": [[11.413, 0.0, 0.0], [0.0, 11.413, 0.0], [0.0, 0.0, 11.413]], "sites_fractional": [["Sn", 0.4153, 0.9998, 0.4555], ["Hf", 0.5884, 0.0214, 0.1827], ["Sn", 0.2135, 0.2151, 0.4745], ["O", 0.7902, 0.3532, 0.9611], ["Hf", 0.1759, 0.778, 0.39], ["O", 0.6793, 0.3321, 0.6677], ["Hf", 0.6625, 0.0451, 0.8957], ["O", 0.0976, 0.0949, 0.78], ["O", 0.4489, 0.4198, 0.2844], ["O", 0.5122, 0.1332, 0.5497], ["O", 0.6101, 0.9273, 0.0213], ["Sn", 0.9028, 0.7673, 0.9629], ["O", 0.9643, 0.9526, 0.661], ["O", 0.2108, 0.9302, 0.2887], ["O", 0.9118, 0.2127, 0.7909], ["O", 0.5768, 0.7373, 0.3968], ["O", 0.8512, 0.7723, 0.8016], ["O", 0.8098, 0.8373, 0.3871], ["Hf", 0.8339, 0.1713, 0.123], ["Sn", 0.6338, 0.1551, 0.4216], ["Hf", 0.3154, 0.5186, 0.3355], ["Sn", 0.9096, 0.9133, 0.2625], ["O", 0.0578, 0.1655, 0.5672], ["O", 0.6465, 0.141, 0.0594], ["Sn", 0.9391, 0.5062, 0.5522], ["O", 0.6686, 0.5202, 0.3947], ["O", 0.518, 0.0324, 0.7872], ["Hf", 0.5199, 0.2104, 0.7166], ["Sn", 0.1688, 0.0183, 0.1439], ["O", 0.5844, 0.7819, 0.8063], ["O", 0.7227, 0.3215, 0.1646], ["O", 0.2064, 0.845, 0.0829], ["O", 0.1503, 0.8366, 0.5556], ["O", 0.7777, 0.5479, 0.1855], ["O", 0.7749, 0.5547, 0.5922], ["Sn", 0.8054, 0.3568, 0.785], ["O", 0.3632, 0.8313, 0.4003], ["Sn", 0.289, 0.2069, 0.9553], ["O", 0.2645, 0.9394, 0.7531], ["Sn", 0.2041, 0.8677, 0.9072], ["Sn", 0.8379, 0.9314, 0.5423], ["O", 0.3845, 0.2293, 0.8143], ["O", 0.8468, 0.2231, 0.2993], ["O", 0.2203, 0.6276, 0.4715], ["O", 0.3466, 0.161, 0.3679], ["Sn", 0.7194, 0.6807, 0.7322], ["Sn", 0.9373, 0.6267, 0.2102], ["O", 0.7146, 0.7005, 0.9876], ["O", 0.9631, 0.9977, 0.4167], ["O", 0.4309, 0.2638, 0.0543], ["O", 0.7633, 0.5319, 0.824], ["Sn", 0.7344, 0.6823, 0.4384], ["O", 0.5791, 0.6196, 0.6303], ["O", 0.2274, 0.1923, 0.1415], ["O", 0.4695, 0.3641, 0.6282], ["O", 0.2111, 0.5165, 0.7087], ["O", 0.9371, 0.604, 0.0237], ["O", 0.984, 0.4551, 0.2406], ["O", 0.4281, 0.5393, 0.4887], ["O", 0.8765, 0.7924, 0.1376], ["O", 0.2272, 0.2846, 0.6396], ["Sn", 0.4347, 0.8767, 0.7485], ["O", 0.9062, 0.3621, 0.4598], ["O", 0.2509, 0.3894, 0.4458], ["Sn", 0.9374, 0.1792, 0.4385], ["Sn", 0.1755, 0.6818, 0.6599], ["Sn", 0.3169, 0.4394, 0.6044], ["O", 0.4204, 0.9736, 0.1759], ["O", 0.7466, 0.789, 0.5895], ["O", 0.014, 0.6488, 0.5988], ["O", 0.5479, 0.1837, 0.2574], ["O", 0.9616, 0.4059, 0.7014], ["O", 0.1383, 0.7337, 0.8216], ["Hf", 0.0827, 0.2726, 0.7485], ["Sn", 0.607, 0.3101, 0.0221], ["Sn", 0.5507, 0.7666, 0.9816], ["O", 0.2321, 0.0406, 0.9771], ["O", 0.4758, 0.7186, 0.1273], ["O", 0.2688, 0.6744, 0.2595], ["O", 0.2649, 0.054, 0.5384], ["O", 0.6292, 0.2221, 0.8583], ["O", 0.4875, 0.8927, 0.5823], ["O", 0.0159, 0.9056, 0.9297], ["O", 0.587, 0.4784, 0.0037], ["O", 0.8328, 0.0655, 0.9721], ["O", 0.7811, 0.1001, 0.5106], ["Sn", 0.757, 0.5295, 0.0089], ["Hf", 0.3906, 0.2703, 0.2308], ["Hf", 0.9269, 0.0359, 0.8259], ["Sn", 0.4623, 0.7185, 0.5234], ["O", 0.9828, 0.2515, 0.0871], ["O", 0.9976, 0.0329, 0.1681], ["O", 0.3538, 0.7256, 0.6641], ["O", 0.5736, 0.9948, 0.3694], ["O", 0.1586, 0.3037, 0.8988], ["O", 0.0906, 0.221, 0.3448], ["Sn", 0.136, 0.9921, 0.6387], ["Hf", 0.6108, 0.4554, 0.55], ["O", 0.6648, 0.3213, 0.4287], ["O", 0.7678, 0.0186, 0.2163], ["Hf", 0.7869, 0.4084, 0.3094], ["O", 0.0281, 0.7589, 0.2952], ["Sn", 0.35, 0.8166, 0.1938], ["Sn", 0.0902, 0.3222, 0.1961], ["O", 0.2418, 0.4032, 0.2151], ["O", 0.388, 0.8266, 0.9126], ["O", 0.7661, 0.0076, 0.761], ["O", 0.8806, 0.5896, 0.3859]]}, "structure_after_r2scan": {"lattice_angstrom": [[11.376, 0.067, -0.126], [0.067, 11.248, -0.005], [-0.126, -0.005, 11.596]], "sites_fractional": [["Sn", 0.4191, 0.0002, 0.4617], ["Hf", 0.589, 0.0192, 0.1833], ["Sn", 0.2147, 0.2145, 0.4747], ["O", 0.7896, 0.3523, 0.9602], ["Hf", 0.1793, 0.7833, 0.3903], ["O", 0.6785, 0.3288, 0.6711], ["Hf", 0.6613, 0.0442, 0.8989], ["O", 0.0973, 0.0954, 0.7787], ["O", 0.4485, 0.4155, 0.2912], ["O", 0.5162, 0.134, 0.5517], ["O", 0.6097, 0.9251, 0.023], ["Sn", 0.9026, 0.7667, 0.9644], ["O", 0.9628, 0.9543, 0.6603], ["O", 0.212, 0.9286, 0.2794], ["O", 0.9137, 0.2152, 0.7925], ["O", 0.5721, 0.7401, 0.3993], ["O", 0.8513, 0.7747, 0.8043], ["O", 0.8081, 0.8364, 0.3828], ["Hf", 0.8343, 0.1707, 0.1221], ["Sn", 0.633, 0.1532, 0.4232], ["Hf", 0.3149, 0.5175, 0.3375], ["Sn", 0.9112, 0.9118, 0.2624], ["O", 0.0589, 0.164, 0.5649], ["O", 0.6443, 0.1402, 0.0613], ["Sn", 0.9392, 0.5063, 0.5519], ["O", 0.6661, 0.5202, 0.3949], ["O", 0.5149, 0.0317, 0.7892], ["Hf", 0.5177, 0.2108, 0.7204], ["Sn", 0.1656, 0.0179, 0.1374], ["O", 0.5853, 0.7786, 0.8088], ["O", 0.7225, 0.3253, 0.1622], ["O", 0.2052, 0.8412, 0.0761], ["O", 0.1466, 0.8395, 0.5533], ["O", 0.7765, 0.5512, 0.1856], ["O", 0.7747, 0.5497, 0.5935], ["Sn", 0.8061, 0.3596, 0.7863], ["O", 0.3599, 0.8354, 0.4104], ["Sn", 0.2897, 0.2094, 0.9553], ["O", 0.2642, 0.9396, 0.7527], ["Sn", 0.2048, 0.8681, 0.904], ["Sn", 0.845, 0.9268, 0.5353], ["O", 0.3826, 0.2327, 0.817], ["O", 0.8483, 0.2238, 0.297], ["O", 0.2193, 0.6283, 0.4689], ["O", 0.3479, 0.1602, 0.3703], ["Sn", 0.7211, 0.6823, 0.7297], ["Sn", 0.9362, 0.6263, 0.2115], ["O", 0.7179, 0.7016, 0.9904], ["O", 0.969, 0.9933, 0.4146], ["O", 0.4288, 0.2673, 0.0567], ["O", 0.7641, 0.5342, 0.8258], ["Sn", 0.7309, 0.6827, 0.4363], ["O", 0.5805, 0.6216, 0.6293], ["O", 0.2268, 0.1914, 0.1415], ["O", 0.469, 0.365, 0.6301], ["O", 0.2087, 0.5172, 0.7037], ["O", 0.9391, 0.6011, 0.027], ["O", 0.9838, 0.4545, 0.244], ["O", 0.4291, 0.538, 0.4901], ["O", 0.8798, 0.7935, 0.1359], ["O", 0.2272, 0.2853, 0.6383], ["Sn", 0.4344, 0.8737, 0.7495], ["O", 0.9084, 0.3611, 0.4588], ["O", 0.2484, 0.3897, 0.4468], ["Sn", 0.939, 0.1778, 0.4355], ["Sn", 0.1733, 0.6852, 0.6576], ["Sn", 0.3158, 0.4414, 0.6024], ["O", 0.4204, 0.972, 0.1729], ["O", 0.7524, 0.7874, 0.5864], ["O", 0.011, 0.6528, 0.5961], ["O", 0.5497, 0.1834, 0.2573], ["O", 0.9608, 0.4071, 0.7005], ["O", 0.1393, 0.7342, 0.8172], ["Hf", 0.0849, 0.2749, 0.7477], ["Sn", 0.604, 0.3123, 0.0224], ["Sn", 0.551, 0.7628, 0.9813], ["O", 0.2312, 0.0417, 0.9754], ["O", 0.4766, 0.7162, 0.124], ["O", 0.273, 0.6768, 0.2618], ["O", 0.2673, 0.0537, 0.5411], ["O", 0.6246, 0.2233, 0.8626], ["O", 0.492, 0.8919, 0.5884], ["O", 0.0162, 0.905, 0.93], ["O", 0.5866, 0.4832, 0.0006], ["O", 0.8331, 0.0659, 0.9719], ["O", 0.7851, 0.0965, 0.5053], ["Sn", 0.759, 0.5278, 0.0103], ["Hf", 0.3903, 0.2668, 0.2321], ["Hf", 0.924, 0.0361, 0.825], ["Sn", 0.4611, 0.7198, 0.5249], ["O", 0.9811, 0.2542, 0.0873], ["O", 0.9956, 0.0333, 0.1681], ["O", 0.3528, 0.7248, 0.6628], ["O", 0.5725, 0.9937, 0.3697], ["O", 0.1583, 0.3077, 0.898], ["O", 0.0917, 0.218, 0.3449], ["Sn", 0.1355, 0.9955, 0.6383], ["Hf", 0.6114, 0.4532, 0.5497], ["O", 0.6685, 0.3195, 0.4315], ["O", 0.7684, 0.0174, 0.2162], ["Hf", 0.7863, 0.4099, 0.3101], ["O", 0.0288, 0.7575, 0.2963], ["Sn", 0.3479, 0.8144, 0.186], ["Sn", 0.0896, 0.3199, 0.1986], ["O", 0.2397, 0.4039, 0.2183], ["O", 0.3879, 0.8229, 0.911], ["O", 0.7617, 0.0116, 0.7648], ["O", 0.8781, 0.5882, 0.3861]]}, "run_times": ["r²SCAN and HSE06 on the channel's crystal in our DFT code (4 atoms): 11 s on 16 vCPUs (Intel Xeon).", "melt, quench and vibrations of the glass with PET-MAD, 6 runs (108 atoms): 1,080 to 2,006 s each on 4 vCPUs (AMD EPYC, Intel Xeon).", "r²SCAN relaxation of the glass in our DFT code, 6 runs (108 atoms): 212 to 473 s each on 16 vCPUs (Intel Xeon).", "levels of the glass in our DFT code, once with HSE06 and twice with dielectric-dependent PBE0, 6 runs (108 atoms): 682 to 1,866 s each on 16 vCPUs (Intel Xeon).", "melt and quench of the insulator on the channel with PET-MAD, 10 runs (288 atoms): 807 to 1,310 s each on 16 vCPUs (AMD EPYC, Intel Xeon).", "r²SCAN relaxation of the stack in our DFT code, 10 runs (378 atoms): 413 to 1,434 s each on 16 vCPUs (Intel Xeon)."]}